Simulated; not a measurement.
{"formula": "Ag3IrCl7", "space_group": "Cm", "property": "plasma frequency and Fermi velocity", "method": {"name": "r²SCAN+rVV10", "program": "The DFT code and BoltzTraP2 26.3.1", "known_error": "In our tests on 28 metals, its plasma frequencies missed the measured ones by 13% in the median and were mostly too high, most of all in the magnets Fe and FeSn, at 1.7 and 2.6 times the measured."}, "notes": ["BoltzTraP2 interpolated the bands from 632 irreducible k-points. The sums over the Fermi surface are at 300 K, without spin–orbit coupling. The plasma frequency is Drude's, unscreened. All electrons are taken to have one mean free path λ, which isn't calculated. Correlations that make electrons heavier are left out."], "caution": "The crystal's structure or ground state is in some doubt; see the notes after the results.", "structure": {"cell": {"a": 10.522, "b": 7.758, "c": 6.966, "beta": 117.25}, "sites": [["Ag", "2a", 0, 0, 0], ["Ag", "4b", -0.0314, 0.3144, 0.5404], ["Ir", "2a", 0.4668, 0, 0.0387], ["Cl", "2a", 0.0014, 0, 0.6047], ["Cl", "2a", 0.2995, 0, 0.1749], ["Cl", "2a", 0.6378, 0, 0.9133], ["Cl", "4b", 0.0888, 0.2838, 0.2876], ["Cl", "4b", 0.3426, 0.2108, 0.7874]], "relaxed_in": "r²SCAN+rVV10", "starting_structure": "a calculated one from the Alexandria database"}, "values": {"plasma_frequency_eV": 1.44, "rms_fermi_velocity_1e5_m_per_s": 2.03, "resistivity_times_mean_free_path_1e-16_ohm_m2": 53.0, "lowest_plasma_frequency_eV": 0.33, "highest_plasma_frequency_eV": 2.07, "resistivity_times_mean_free_path_along_best_axis_1e-16_ohm_m2": 27.7, "resistivity_times_mean_free_path_along_worst_axis_1e-16_ohm_m2": 733}, "ground_state": {"method": "r²SCAN+rVV10", "program": "dft", "energy_above_hull_meV_per_atom": 49, "magnetic_order": "none"}, "notes_on_the_results": {"notes": ["The plasma frequency is 2.07 eV along b, 1.35 at 9° from c and 0.33 at 9° from the normal to the bc plane, with a root mean square of 1.44. On their own k-mesh, these sums have 0.44 states per eV and atom at the Fermi level.", "The resistivity times λ is 27.7 × 10⁻¹⁶ Ω m² along b, 52.4 at 6° from c and 733 at 6° from the normal to the bc plane, with a harmonic mean of 53.0.", "The remaining notes are on the crystal's structure and ground state.", "The crystal's relaxation moved far from the starting structure.", "The ground state's Fermi level lies about 0.4 eV below a gap of about 1.9 eV, with 1 hole between them for every 11 atoms.", "In our runs, under 1% of the halogen-rich crystals that began from a measured structure were metals without moments. So the real crystal may distort, split its valences or take moments, and have a gap, though HSE06 seldom opened one in such a metal's own structure."]}, "run_times": {"this_property": ["r²SCAN+rVV10 single point with band energies, 5 runs (11 atoms, 180 k-points): from 24 s (bands at 632 k-points) to 55 s (bands at 320 k-points) on 16 vCPUs, summing to 3.5 min.", "BoltzTraP2, band interpolation and Boltzmann transport, 3 runs (11 atoms, 4 bands): from 3 s (88 irreducible k-points) to 5 s (632 irreducible k-points) on 4 vCPUs (AMD EPYC), summing to 11 s.", "Together these used 57 vCPU-minutes."]}}